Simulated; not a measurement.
{"formula": "V3Ni4P4", "space_group": "Pm", "property": "magnetic moments under pressure", "method": {"name": "r²SCAN, from cells of slightly less and more volume with the shape and atoms relaxed, at 0 K", "program": "dft", "known_error": "In our tests of r²SCAN on three strongly magnetic metals, the net moment's fall with pressure was within 12% of the measured one in two of them, but three times too small in YFe₂, and in 29 crystals whose d ln m/d ln V was 1 or more, another meta-GGA found no magnetic order in half, and typically differed by a factor of two in the rest."}, "notes": ["The remaining notes are on the crystal's structure and ground state.", "r²SCAN can give a metal moments that are too large, or that the real one lacks, and can choose the wrong order."], "caution": "The crystal's structure or ground state is in some doubt; see the notes after the results.", "values": {"log_moment_slope_with_log_volume": 2.72, "hydrostatic_bulk_modulus_GPa": 181}, "structure": {"cell": {"a": 5.786, "b": 3.508, "c": 6.698, "beta": 90.6}, "sites": [["V", "1a", 0, 0, 0], ["V", "1a", 0.4966, 0, 0.1457], ["V", "1b", 0.5608, 0.5, 0.4998], ["Ni", "1a", 0.3934, 0, 0.7623], ["Ni", "1a", 0.8895, 0, 0.3881], ["Ni", "1b", 0.1746, 0.5, 0.2647], ["Ni", "1b", 0.6676, 0.5, 0.8828], ["P", "1a", 0.271, 0, 0.4496], ["P", "1a", 0.7864, 0, 0.7012], ["P", "1b", 0.2796, 0.5, 0.9385], ["P", "1b", 0.7893, 0.5, 0.1989]], "relaxed_in": "r²SCAN", "starting_structure": "a guess, made by putting other elements into another crystal's structure, and relaxing or resizing it with learned potentials"}, "ground_state": {"method": "r²SCAN", "program": "dft", "energy_above_hull_meV_per_atom": 5, "magnetic_order": "ferromagnetic", "kind_of_order_is_decided_in_this_method": false}, "notes_on_the_results": {"notes": ["With 2% less and more volume (steps of 0.02 in ln V), and the shape and atoms relaxed, in the same magnetic order, the pressure changes by +3.80 and −3.44 GPa, which is a bulk modulus of 181 GPa. Each 1% of volume changes a by 0.39%, b by 0.37% and c by 0.25%, and the angles too.", "The integral of the spin density's size, which is 0.35 μB per atom, changes by −5.21% when squeezed and by +5.67% when stretched, so d ln m/d ln V is 2.72. The net moment changes by −0.085 and +0.071 μB per formula unit.", "The remaining notes are on the crystal's structure and ground state.", "The magnetic order is undecided, since the lowest states are too close to rank with confidence."]}, "run_times": {"this_property": ["r²SCAN relaxation in a fixed cell, 7 runs (11 atoms, 660 k-points, spin-polarised): from 56 s (2 steps) to 2.0 min (4 steps) on 16 vCPUs, summing to 10 min."]}}